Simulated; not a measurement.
{"material": "AlN with Zn on 8.33% of the cation sites and Ti on 8.33% of the cation sites, as a (0001) film at +1% biaxial strain", "wanted": "its permittivity, stiffness and piezoelectric constants", "series": ["AlN with 4 X on cation sites and 4 Ti on cation sites, in a cell of 48 formula units, as a film at +1% strain: the element X changes", "AlN with 4 Zn on cation sites and 4 Ti on cation sites, in a cell of 48 formula units, as a film: the strain changes", "AlN with 4 Zn on cation sites and 4 X on cation sites, in a cell of 48 formula units, as a film at +1% strain: the element X changes", "AlN with n Zn on cation sites and n Ti on cation sites, in a cell of 48 formula units, as a film at +1% strain: the number n changes"], "method": "Plane-wave PAW DFT in our DFT code, at 0 K, in a neutral periodic cell of 48 formula units, Al40Zn4Ti4N48, with a smooth cutoff centred at 570 eV (510 in HSE06). Structures were searched with the learned potential PET-MAD, and relaxed on the forces of r²SCAN+rVV10. The cations are in one fixed quasi-random arrangement. The film is a bulk cell with no surfaces, whose plane is held at this strain from the same composition's stress-free wurtzite phase (positive is tensile). Its height is free. Values in r²SCAN, PBEsol and LDA are each relaxed again in that functional, on its own lattice. Gaps are between the last filled and the first empty level on four k-points that include Γ, after a search for lower electronic states, and HSE06's are on the r²SCAN+rVV10 structures. Optical permittivities and Born charges are by perturbation theory, on k-points that our DFT code refines. The ions' harmonic response, the stiffness and the Berry phases are by finite differences on the k-point (¼, ¼, ¼).", "definitions": "Permittivities are relative and at fixed strain, stiffnesses are at fixed field, and piezoelectric constants are the proper ones. All are those of one domain, with no part from moving walls, hopping defects or a change of phase. Axis 3 is c, from a cation to the anion that it bonds along c, and the tensors are averaged about it. d33f = e33/C33 and e31f = e31 − e33·C13/C33 are a clamped film's, kt² = e33²/(e33² + ε₀·ε33·C33), and the sound speed is the longitudinal one at open circuit. Stiffnesses are the slopes of the stress in the strained state, and C13 is that of σ3. The effective polar frequency is that at which one vibration with all the Born charges' strength would give the ions' part of the permittivity. The shifts are means along axis 3, for a field or a strain along it, and linearity is tested only there. Coordinations are Hoppe's effective ones.", "known_errors": ["Mean errors of r²SCAN+rVV10 against measurements at room temperature, with marks that were set beforehand: undoped wurtzites' stiffness, 5% on 15 values (mark 10%); undoped wurtzites' piezoelectric constants, 17% on 6 values (mark 20%); undoped wurtzites' static permittivity, 8% on 5 values (mark 15%); AlScN's stiffness, 5% on 14 values (mark 10%) and 8% on 6 changes with doping (mark 50%); AlScN's piezoelectric constants e, 10% on 11 values (mark 20%) and 22% on 2 changes with doping (mark 50%); AlScN's piezoelectric constants d, 13% on 7 values (mark 30%); d33 in wurtzite alloys other than AlScN, 57% on 4 values (mark 30%), which misses; their gain in d33, 37% on 6 changes with doping (mark 50%); AlN alloys' coupling, 36% on 7 values (mark 30%) and 65% on 2 changes with doping (mark 50%), which misses; AlN alloys' sound speed, 6% on 5 values (mark 7%) and 20% on 3 changes with doping (mark 50%); AlN alloys' static permittivity, 19% on 8 values (mark 20%); wurtzites' optical permittivity, 12% on 11 values (mark 10%) and 37% on 5 changes with doping (mark 50%), which misses.", "For AlN and its alloys alone, the sizes were off by these amounts: static permittivity −35 to +15% (9 values); constants e −13 to +24% (14 values); constants d −22 to +28% (9 values); coupling −4 to +94% (7 values); stiffness −16 to +14% (19 values); optical permittivity −6 to −3% (3 values).", "Most alloys' measured values are films' or resonators', and laboratories differ by up to about half, so that error may not all be the method's. Strained films, GaN's piezoelectric constants and hosts other than AlN, GaN and ZnO weren't checked against measurements.", "Against denser k-meshes, in three alloys, the semilocal permittivities, stiffnesses and e33 moved by 0.2% at most, and the shears' e by under 2%.", "In 8 polar cells VASP, along our DFT code's patterns of shifts, differed on average by 12.6% in the ions' part of ε33, 1.2% in e33 and 0.3% in C33.", "In 12 nitride alloys, the standard deviation between two or three quasi-random arrangements was 0 to 8% in e33, 1 to 12% in d33f and 0 to 5% in ε33."], "phases": {"wurtzite": {"static_permittivity_33": {"r²SCAN+rVV10": 11.87, "r²SCAN": 11.89, "PBEsol": 12.81, "LDA": 12.51}, "static_permittivity_11": {"r²SCAN+rVV10": 8.94, "r²SCAN": 8.98, "PBEsol": 9.53, "LDA": 9.3}, "optical_permittivity_33": {"r²SCAN+rVV10": 5.11, "r²SCAN": 5.09, "PBEsol": 5.62, "LDA": 5.53}, "optical_permittivity_11": {"r²SCAN+rVV10": 4.73, "r²SCAN": 4.71, "PBEsol": 5.15, "LDA": 5.06}, "e33_C_per_m2": {"r²SCAN+rVV10": 1.98, "r²SCAN": 1.91, "PBEsol": 2.1, "LDA": 2.19}, "e31_C_per_m2": {"r²SCAN+rVV10": -0.53, "r²SCAN": -0.49, "PBEsol": -0.57, "LDA": -0.61}, "e15_C_per_m2": {"r²SCAN+rVV10": -0.2, "r²SCAN": -0.18, "PBEsol": -0.22, "LDA": -0.24}, "d33f_pm_per_V": {"r²SCAN+rVV10": 6.53, "r²SCAN": 6.3, "PBEsol": 7.61, "LDA": 7.62}, "e31f_C_per_m2": {"r²SCAN+rVV10": -1.27, "r²SCAN": -1.2, "PBEsol": -1.44, "LDA": -1.53}, "thickness_coupling_kt2_percent": {"r²SCAN+rVV10": 11.0, "r²SCAN": 10.3, "PBEsol": 12.3, "LDA": 13.1}, "C33_GPa": {"r²SCAN+rVV10": 303, "r²SCAN": 304, "PBEsol": 276, "LDA": 288}, "C11_GPa": {"r²SCAN+rVV10": 357, "r²SCAN": 356, "PBEsol": 333, "LDA": 350}, "C12_GPa": {"r²SCAN+rVV10": 132, "r²SCAN": 129, "PBEsol": 129, "LDA": 137}, "C13_GPa": {"r²SCAN+rVV10": 114, "r²SCAN": 112, "PBEsol": 114, "LDA": 121}, "C44_GPa": {"r²SCAN+rVV10": 114, "r²SCAN": 114, "PBEsol": 104, "LDA": 108}, "sound_speed_along_c_km_per_s": {"r²SCAN+rVV10": 9.8, "r²SCAN": 9.79, "PBEsol": 9.45, "LDA": 9.57}, "gap_eV": {"r²SCAN+rVV10": 1.98, "r²SCAN": 1.99, "PBEsol": 1.73, "LDA": 1.7, "HSE06": 2.94}, "lattice_constants_A": {"r²SCAN+rVV10": [3.169, 4.952], "r²SCAN": [3.173, 4.961], "PBEsol": [3.176, 4.954], "LDA": [3.151, 4.912]}, "what_explains_them_in_r²SCAN+rVV10": {"c_over_a": 1.563, "mean_u": 0.3869, "least_and_most_buckling_of_a_column_A": [0.42, 0.61], "volume_per_cation_site_A3": 21.53, "density_g_per_cm3": 3.542, "by_element": {"Al": {"coordination": 4.0, "bond_A": 1.898, "bader_charge_e": 2.5, "born_charge_11_33_e": [2.6, 2.77], "shift_against_N_pm_per_MV_per_cm": 0.25, "shift_against_N_pm_per_percent_of_strain": 1.07}, "Zn": {"coordination": 4.0, "bond_A": 2.038, "bader_charge_e": 1.1, "born_charge_11_33_e": [1.8, 2.08], "shift_against_N_pm_per_MV_per_cm": 0.3, "shift_against_N_pm_per_percent_of_strain": 1.09}, "Ti": {"coordination": 3.9, "bond_A": 1.93, "bader_charge_e": 2.05, "born_charge_11_33_e": [3.38, 4.12], "shift_against_N_pm_per_MV_per_cm": 0.42, "shift_against_N_pm_per_percent_of_strain": 2.02}, "N": {"coordination": 3.9, "bond_A": 1.909, "bader_charge_e": -2.34, "born_charge_11_33_e": [-2.6, -2.82]}}, "mean_stress_in_the_plane_GPa": 4.2, "effective_polar_frequency_11_33_per_cm": [628, 537], "ions'_part_of_the_permittivity_33": {"linear": 6.76, "between fields of ±1 MV/cm": 6.75}, "with_the_ions_clamped": {"e33_C_per_m2": -0.51, "C33_GPa": 428}, "ions'_part_of_e33_C_per_m2": {"linear": 2.48, "between strains of ±0.5%": 2.49}}}}, "changes": {"from": "AlN with Zn on 8.33% of the cation sites and Ti on 8.33% of the cation sites, as a (0001) film at 0% biaxial strain", "the wurtzite phase's static permittivity along c": {"r²SCAN+rVV10": 0.43, "r²SCAN": 0.41, "PBEsol": 0.51, "LDA": 0.5, "methods_agree_on_the_sign": "yes"}, "the wurtzite phase's e33, in C/m²": {"r²SCAN+rVV10": 0.24, "r²SCAN": 0.24, "PBEsol": 0.27, "LDA": 0.27, "methods_agree_on_the_sign": "yes"}, "the wurtzite phase's d33 with its plane clamped, in pm/V": {"r²SCAN+rVV10": 1.29, "r²SCAN": 1.24, "PBEsol": 1.59, "LDA": 1.58, "methods_agree_on_the_sign": "yes"}, "the wurtzite phase's thickness coupling kt², in %": {"r²SCAN+rVV10": 2.8, "r²SCAN": 2.6, "PBEsol": 3.1, "LDA": 3.3, "methods_agree_on_the_sign": "yes"}, "the wurtzite phase's C33, in GPa": {"r²SCAN+rVV10": -28, "r²SCAN": -27, "PBEsol": -28, "LDA": -30, "methods_agree_on_the_sign": "yes"}}, "r²SCAN+rVV10_structure_of_the_wurtzite_phase": {"cell_A": [[9.506, 0.0, 0.0], [0.0, 10.977, 0.0], [0.0, 0.0, 9.904]], "fractional_positions": {"Al": "0.9992 0.9994 0.9990; 0.1669 0.2480 0.9985; 0.0026 0.1637 0.2511; 0.1647 0.4104 0.2510; 0.0004 0.9992 0.5022; 0.1667 0.2458 0.5029; 0.9996 0.1660 0.7504; 0.1645 0.4135 0.7500; 0.0024 0.5006 0.9955; 0.1643 0.7524 0.9961; 0.0005 0.6682 0.2538; 0.1656 0.9221 0.2518; 0.9991 0.5012 0.5049; 0.1620 0.7556 0.5036; 0.9999 0.6677 0.7501; 0.1659 0.9185 0.7519; 0.3337 0.9993 0.9968; 0.5007 0.2493 0.9991; 0.3329 0.1661 0.2504; 0.4989 0.4088 0.2484; 0.4999 0.2452 0.5029; 0.3344 0.1640 0.7514; 0.3325 0.4972 0.0000; 0.4996 0.7522 0.9931; 0.5009 0.9257 0.2538; 0.5015 0.7564 0.5034; 0.5000 0.9183 0.7514; 0.8325 0.2481 0.9952; 0.6646 0.1631 0.2521; 0.6673 0.9993 0.5011; 0.8335 0.2457 0.5026; 0.6655 0.1657 0.7510; 0.8336 0.4163 0.7518; 0.6643 0.4991 0.9926; 0.8359 0.7520 0.9952; 0.8339 0.9222 0.2531; 0.6683 0.4991 0.5048; 0.8364 0.7530 0.5037; 0.6686 0.6682 0.7501; 0.8342 0.9178 0.7511", "Zn": "0.3321 0.0013 0.5038; 0.5023 0.4123 0.7511; 0.3332 0.6709 0.7529; 0.6673 0.0003 0.9995", "Ti": "0.3305 0.6684 0.2362; 0.3326 0.4985 0.4974; 0.8354 0.4141 0.2451; 0.6688 0.6698 0.2462", "N": "0.9992 0.0014 0.1917; 0.1646 0.2491 0.1910; 0.9994 0.1662 0.4424; 0.1594 0.4147 0.4419; 0.9995 0.0023 0.6931; 0.1655 0.2487 0.6942; 0.9997 0.1670 0.9430; 0.1668 0.4159 0.9433; 0.0038 0.5017 0.1919; 0.1607 0.7529 0.1926; 0.9988 0.6644 0.4433; 0.1553 0.9131 0.4380; 0.9997 0.4992 0.6951; 0.1561 0.7556 0.6918; 0.0005 0.6650 0.9437; 0.1650 0.9169 0.9456; 0.3325 0.0006 0.1918; 0.5013 0.2468 0.1929; 0.3322 0.1790 0.4375; 0.5070 0.4152 0.4407; 0.3316 0.9990 0.7066; 0.4994 0.2386 0.6898; 0.3330 0.1679 0.9451; 0.4978 0.4177 0.9577; 0.3310 0.4941 0.2002; 0.5023 0.7556 0.1922; 0.3327 0.6724 0.4355; 0.5094 0.9135 0.4403; 0.3225 0.4958 0.6814; 0.5106 0.7535 0.6906; 0.3317 0.6645 0.9678; 0.4913 0.9115 0.9410; 0.6687 0.0005 0.2044; 0.8343 0.2475 0.1925; 0.6686 0.1673 0.4433; 0.8346 0.4156 0.4394; 0.6691 0.0001 0.6931; 0.8344 0.2515 0.6930; 0.6670 0.1778 0.9395; 0.8347 0.4179 0.9474; 0.6640 0.4987 0.1920; 0.8375 0.7521 0.1927; 0.6687 0.6656 0.4390; 0.8350 0.9160 0.4446; 0.6783 0.5054 0.6914; 0.8343 0.7501 0.6934; 0.6677 0.6665 0.9468; 0.8442 0.9114 0.9396"}}, "run_times": ["one phase's search with PET-MAD, and its r²SCAN+rVV10 relaxations in our DFT code, 2 runs (96 atoms): 166 to 174 s each on 8 vCPUs (AMD EPYC).", "one phase's r²SCAN+rVV10 relaxations in our DFT code as a clamped film, with starts and steps from PET-MAD (96 atoms): 154 s on 8 vCPUs (Intel Xeon).", "r²SCAN+rVV10 relaxations and responses to fields and strains, for 1 phase, in our DFT code (96 atoms): 1,104 s on 16 vCPUs (Intel Xeon).", "the phases relaxed again in r²SCAN, in our DFT code, with steps from PET-MAD (96 atoms): 106 s on 8 vCPUs (Intel Xeon).", "r²SCAN relaxations and responses to fields and strains, for 1 phase, in our DFT code (96 atoms): 544 s on 16 vCPUs (Intel Xeon).", "the phases relaxed again in PBEsol, in our DFT code, with steps from PET-MAD (96 atoms): 114 s on 8 vCPUs (Intel Xeon).", "PBEsol relaxations and responses to fields and strains, for 1 phase, in our DFT code (96 atoms): 459 s on 16 vCPUs (Intel Xeon).", "the phases relaxed again in LDA, in our DFT code, with steps from PET-MAD (96 atoms): 104 s on 8 vCPUs (Intel Xeon).", "LDA relaxations and responses to fields and strains, for 1 phase, in our DFT code (96 atoms): 730 s on 16 vCPUs (AMD EPYC).", "HSE06 single points in our DFT code, with a search for lower electronic states (96 atoms): 187 s on 16 vCPUs (Intel Xeon)."]}